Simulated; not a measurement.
{"formula": "Li2O", "space_group": "Fm-3m", "property": "the cohesive energy", "method": {"name": "diffusion Monte Carlo on cohesion, starting from the crystal as relaxed in r²SCAN", "program": "QMCPACK 4.4.0; Quantum ESPRESSO 7.5", "as_run": ["QMCPACK calculated the energy by diffusion Monte Carlo, with the nodes of LDA's orbitals, for the structure that r²SCAN relaxed, and moved no atom."], "by_quantity": ["cohesive energy: diffusion Monte Carlo"], "in_general": "Fixed-node diffusion Monte Carlo on LDA's orbitals with ccECP pseudopotentials, extrapolated from two supercells and two time steps, without vibrations or spin–orbit coupling. In our tests this set-up missed twelve simple crystals' measurements without zero-point energy (Goldzak et al., 2022) by 0.05 eV per atom on average and 0.12 at most. r²SCAN's average was 0.06. This set-up missed some compounds of Ti or later groups' metals by up to 0.8. Quantum ESPRESSO gives the crystal's orbitals and size corrections, and QMCPACK its energy. The free atoms are QMCPACK's on PySCF's orbitals, or PySCF's alone for H, Li, Be, Na and Mg. Our own scripts extrapolate the energies.", "caveats": ["The error is that of the walks' statistics and of the extrapolation from two supercells to an endless crystal, with an allowance for the fixed nodes and the pseudopotentials. That allowance, 0.06 eV per atom, mostly cancels between two forms of one formula. But a run scatters by about 0.02, or about its statistical error where that is larger, and such scatter doesn't cancel."]}, "notes": ["QMCPACK calculated the energy by diffusion Monte Carlo, with the nodes of LDA's orbitals, for the structure that r²SCAN relaxed, and moved no atom.", "The error is that of the walks' statistics and of the extrapolation from two supercells to an endless crystal, with an allowance for the fixed nodes and the pseudopotentials. That allowance, 0.06 eV per atom, mostly cancels between two forms of one formula. But a run scatters by about 0.02, or about its statistical error where that is larger, and such scatter doesn't cancel. The statistical error is a chosen aim, which longer walks would lower."], "structure": {"cell": {"a": 4.573}, "sites": [["Li", "8c", 0.25, 0.25, 0.25], ["O", "4a", 0, 0, 0]], "relaxed_in": "r²SCAN", "starting_structure": "a measured one from the Crystallography Open Database"}, "values": {"cohesive_energy_by_diffusion_Monte_Carlo_in_eV_per_atom": 4.0, "correction_by_diffusion_Monte_Carlo_to_the_cohesive_energy_in_eV_per_atom": 0.02}, "notes_on_the_results": {"notes": ["Cohesive energy by diffusion Monte Carlo: 4.00 ± 0.07 eV per atom, from free atoms with the same pseudopotentials, without zero-point motion.", "r²SCAN itself gives 3.98 eV per atom, so the correction by diffusion Monte Carlo is 0.02 ± 0.07.", "The walks were in supercells of 24 and 90 atoms at a time step of 0.025 Ha⁻¹, and in the smaller at 0.05 too. Their cohesive energies were first corrected in LDA, by +0.000 and −0.002 eV per atom for their k-points, and by −0.246 and −0.066 for their size, after Kwee, Zhang and Krakauer (2008). The extrapolation to an endless crystal then changes the larger's by +0.016, and that to no time step by −0.042. The walks' statistics alone give an error of 0.012."], "on_the_method": {"uncertainty_of_the_calculation": {"cohesive energy": "0.07 eV per atom"}}}, "run_times": {"this_calculation": ["Quantum ESPRESSO, LDA ground states without and with the KZK finite-size correction (3 atoms, 8×8×8 k-mesh, 420 Ry cutoff): 13 s on 16 vCPUs (AMD EPYC)."]}}